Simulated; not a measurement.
{"formula": "RbYbHfF7", "space_group": "Cmcm", "property": "electric field gradients and quadrupole couplings", "method": {"name": "r²SCAN", "program": "dft", "known_error": "In our tests on 74 crystals, 83 quadrupole couplings of various elements lay typically 10% from the measured ones, and within 25% four times in five, though small ones can be far off."}, "notes": ["The gradients are for atoms at rest. Vzz is the tensor's principal value of largest size. A coupling is the size of eQVzz/h, for the isotope's tabulated quadrupole moment Q (Stone, IAEA, INDC(NDS)-0833, 2021). A site's number counts its element's sites in the structure's order.", "Spin–orbit coupling is left out, which can move the gradients at and beside Yb and Hf. In our tests it moved some heavy elements' by next to nothing, and Bi's in Bi₂Se₃ by over half.", "The remaining notes are on the crystal's structure and ground state.", "r²SCAN binds trivalent Yb too weakly, by about 0.6 eV for each Yb atom beyond its usual error, and divalent YbCl₂ by 0.4, in our tests against measurement."], "caution": "Some of these results are doubtful; see the notes after them.", "values": {"sites": {"Rb": {"Vzz_1e21_V_per_m2": -4.52, "asymmetry": 0.55, "Vzz_axis": "at 30° to its shortest bond (to F)", "isotope": "87Rb", "quadrupole_coupling_size_MHz": 14.6, "highest_NQR_line_MHz": 7.65}, "Yb": {"Vzz_1e21_V_per_m2": null}, "Hf": {"Vzz_1e21_V_per_m2": -4.95, "asymmetry": 0.27, "isotope": "177Hf", "quadrupole_coupling_size_MHz": 403, "highest_NQR_line_MHz": 85.7}, "F1": {"Vzz_1e21_V_per_m2": -6.44, "asymmetry": 0.96}, "F2": {"Vzz_1e21_V_per_m2": 4.31, "asymmetry": 0.11}, "F3": {"Vzz_1e21_V_per_m2": 4.46, "asymmetry": 0.77}, "F4": {"Vzz_1e21_V_per_m2": 4.79, "asymmetry": 0.75}}}, "structure": {"cell": {"a": 6.958, "b": 11.151, "c": 8.57}, "sites": [["Rb", "4a", 0, 0, 0], ["Yb", "4c", 0, 0.3131, 0.25], ["Hf", "4c", 0, 0.6995, 0.25], ["F", "4c", 0, 0.5166, 0.25], ["F", "8f", 0, 0.2892, 0.5152], ["F", "8g", 0.1734, 0.8536, 0.25], ["F", "8g", 0.2114, 0.1467, 0.25]], "relaxed_in": "r²SCAN", "starting_structure": "a guess, made by putting other elements into another crystal's structure, and relaxing or resizing it with learned potentials"}, "ground_state": {"method": "r²SCAN", "program": "dft", "energy_above_hull_meV_per_atom": 2, "magnetic_order": "none"}, "notes_on_the_results": {"notes": ["In 10²¹ V/m², Vzz comes out as +10.8 (asymmetry 0.97) at Yb. That isn't given as a value, since the f shell may be partly filled, and this calculation can't be relied on for which of its orbitals are filled.", "At Hf, F1, F2, F3 and F4, a coarser mesh of k-points may change the gradient by up to a quarter, or by 0.04 × 10²¹ V/m² where it is small.", "Where the asymmetry is near 1, Vzz's sign and axis say little.", "The remaining notes are on the crystal's structure and ground state.", "r²SCAN puts ytterbium's filled 4f states too high, which often closes a gap. In that functional the crystal's electrons nearly fill whole bands, so the real one may well be a semiconductor.", "Spin–orbit coupling takes the ground state's density of states at the Fermi level from 0.10 to 0.36 per eV per atom."]}, "run_times": {"this_property": ["r²SCAN single point with electric field gradients, 2 runs (20 atoms): 27 s (288 k-points) and 45 s (600 k-points) on 16 vCPUs (Intel Xeon)."]}}